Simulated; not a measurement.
{"title": "Diffusion of O through ScAl, as an interstitial", "series": ["Light impurities in ScAl, between the sites", "O in intermetallic compounds, between the sites"], "method": "Plane-wave PAW DFT in VASP 6.6.1, in a neutral periodic cell of the ideal crystal, of fixed size, with no spin–orbit coupling. The supercells have no spin, though PBEsol tested the guest's main structures for a moment. The learned potentials PET-OMat-S 1.0 and PET-MAD-S 1.6 proposed structures and shaped the optimiser's steps, and give none of the values. r²SCAN relaxed them with quicker settings: a coarse 2×2×2 k-mesh, a smearing of 0.2 eV, a cutoff of 400 eV, and softer PAW datasets, some with fewer semicore shells. Those also gave the guest's force constants, by central differences with the host held still. Its final energies are single points at 500 eV, with the recommended or harder datasets, on a 4×4×4 mesh in the coarse mesh's density (Harris's energy), extrapolated from a smearing of 0.1 eV to none. For those each structure was given any symmetry that it had within 0.1 Å, and stretched to those datasets' lattice, which was relaxed at 800 eV. r²SCAN+rVV10, PBEsol and RPBE gave single points at those structures on the coarse mesh, stretched to each one's own lattice (for r²SCAN+rVV10 only to first order, by the pressure), and take r²SCAN's correction for the mesh and its force constants. Each relaxed its own gases and elements.", "search": "Between them the potentials found 5 forms and tried 26 paths. r²SCAN's runs on those that could matter numbered 2 for single points, 1 for relaxations and 1 for searches for saddles. Each new saddle that converged was followed down to its ends. Twenty random cases were searched again, harder and from another seed but with the same potentials. They gave no path that was over 0.02 eV (1%) lower. The guest may push out a host atom that stays near, but the crystal has no other defect. In a real film, grain boundaries are often much faster than the lattice.", "definitions": "A migration barrier is the highest saddle of the lowest path found on which the guest can travel without end in those directions, over its lowest form. Directions are on the conventional cell's three axes. The diffusivity is a lone interstitial's, from harmonic transition-state theory for each hop found, summed over the crystal's network of them. It counts only the guest's own vibrations, and leaves out the host's, tunnelling, recrossing, expansion, melting and changes of phase. The theory fails where a barrier is under a few kT, and an error of 0.1 eV is 0.75 decades at 400 °C. The activation energy and D₀ are those of the tangent to ln D against 1/kT. The permeability is the interstitials' steady flux times a film's thickness, with 1 bar of each named gas on one side and no guest on the other. It assumes a dilute solution, surfaces in equilibrium with the gases, and that no compound of the guest forms, so under a reactive gas it's only a coefficient, to be scaled down to the guest's real activity. A relaxation volume is the defect's swelling of the crystal at a fixed shape: the rise in the cell's pressure times its volume, over the bulk modulus for an even scaling of the perfect crystal. A free crystal's can differ much where the crystal is anisotropic or its atoms shift under pressure, and a small one even in sign. The strain energy is roughly what the even swelling would release, and hasn't been taken off.", "known_errors": "The main method was set against measurements of B, C, N or O in compounds: 1 of its activation energies was off by 8% (0.17 eV too high). That had too few cases for a verdict. Any other quantity here is unchecked. In tests, a still finer mesh moved barriers by up to 0.04 eV (3%) in eight cases, harder datasets at 600 eV by up to 0.01 eV (1%) in six, and a self-consistent density by as much in five. The fine mesh's own correction can be 0.2 eV (about 10%), so the path that the coarse one chose may not be quite the lowest. The cell's size wasn't tested. Relaxation volumes come from the coarse mesh, and were up to 12% off for five interstitials, and probably about 20% for copper's vacancy, though one doubtful test gave 50%. A hop that seemed to lie well under the highest had only one single point, which can miss its top.", "host": {"name": "ScAl", "structure": "CsCl type", "space_group": "Pm-3m (221)", "r²SCAN lattice constants, Å": [3.372, 3.372, 3.372], "r²SCAN bulk modulus, under a uniform stretch with no relaxation, GPa": 83, "supercell": "108 sites, about 14 Å or more from their images", "formation energy, eV per atom": {"r²SCAN": -0.48, "r²SCAN+rVV10": -0.49, "PBEsol": -0.46, "RPBE": -0.43}, "r²SCAN mean Bader charges, e": {"Sc": 1.28, "Al": -1.28}}, "traps": "In r²SCAN, the Al vacancy binds this guest by 0.63 eV. Such traps lower the effective diffusivity, but not the steady permeation by interstitials.", "values": {"migration barrier in all three dimensions, eV": {"static": {"r²SCAN": 2.31, "r²SCAN+rVV10": 2.35, "PBEsol": 2.17, "RPBE": 1.86}, "with zero-point energies": {"r²SCAN": 2.3, "r²SCAN+rVV10": 2.34, "PBEsol": 2.16, "RPBE": 1.85}}, "agreement": "r²SCAN, r²SCAN+rVV10, PBEsol and RPBE put the lowest static barrier from 1.86 to 2.35 eV, a spread of 21% of r²SCAN's value.", "diffusivity": {"log₁₀ D, with D in m²/s": {"100 °C": {"r²SCAN": -37.5, "r²SCAN+rVV10": -38.1, "PBEsol": -35.6, "RPBE": -31.5}, "400 °C": {"r²SCAN": -23.6, "r²SCAN+rVV10": -23.9, "PBEsol": -22.6, "RPBE": -20.2}, "800 °C": {"r²SCAN": -17.2, "r²SCAN+rVV10": -17.3, "PBEsol": -16.5, "RPBE": -15.1}}, "activation energy at 400 °C, eV": {"r²SCAN": 2.31, "r²SCAN+rVV10": 2.35, "PBEsol": 2.17, "RPBE": 1.86}, "log₁₀ D₀ at 400 °C, with D₀ in m²/s": {"r²SCAN": -6.3, "r²SCAN+rVV10": -6.3, "PBEsol": -6.3, "RPBE": -6.3}}, "log₁₀ of the permeability, in atoms m⁻¹ s⁻¹": {"under O₂": {"100 °C": {"r²SCAN": 53.2, "r²SCAN+rVV10": 54.2, "PBEsol": 52.7, "RPBE": 47.9}, "400 °C": {"r²SCAN": 37.5, "r²SCAN+rVV10": 38.1, "PBEsol": 37.3, "RPBE": 34.6}, "800 °C": {"r²SCAN": 30.4, "r²SCAN+rVV10": 30.7, "PBEsol": 30.2, "RPBE": 28.5}}, "under H₂O and H₂": {"100 °C": {"r²SCAN": 24.9, "r²SCAN+rVV10": 25.9, "PBEsol": 22.4, "RPBE": 21.2}, "400 °C": {"r²SCAN": 23.0, "r²SCAN+rVV10": 23.6, "PBEsol": 21.6, "RPBE": 20.9}, "800 °C": {"r²SCAN": 22.3, "r²SCAN+rVV10": 22.7, "PBEsol": 21.4, "RPBE": 21.0}}}}, "the lowest form, in r²SCAN": {"form": "The guest lies 1.69 Å from the nearest site, which is one of Al.", "guest's nearest atoms' distances, Å": {"Al": [1.9, 1.9], "Sc": [2.3, 2.3, 2.3, 2.3]}, "guest's Bader charge, e": -1.77, "guest's Bader volume, Å³": 12.4, "quanta of the guest's vibrations, meV": [42, 42, 64], "relaxation volume, Å³": 0.1, "strain energy of the fixed cell, eV": 0.0, "atoms around the guest (x y z from it, Å)": "Al 0.00 1.90 0.00; Al 0.00 -1.90 0.00; Sc -1.63 0.00 1.63; Sc 1.63 0.00 -1.63; Sc -1.63 0.00 -1.63; Sc 1.63 0.00 1.63; Al 0.00 -1.71 3.35; Al -3.35 -1.71 0.00"}, "the highest saddle for travel in all three dimensions, in r²SCAN": {"on a hop in which": "the guest moves 2.38 Å", "form": "The guest lies 1.38 Å from the nearest site, which is one of Al.", "guest's nearest atoms' distances, Å": {"Al": [1.76], "Sc": [2.01, 2.01]}, "guest's Bader charge, e": -1.58, "guest's Bader volume, Å³": 13.0, "quanta of the guest's vibrations across the path, meV": [55, 76], "relaxation volume, Å³": 13.1, "strain energy of the fixed cell, eV": 0.02, "atoms around the guest (x y z from it, Å)": "Al 0.00 1.24 1.24; Sc -1.67 -0.78 -0.78; Sc 1.67 -0.78 -0.78; Al 0.00 -2.55 1.06; Al 0.00 1.06 -2.55; Sc 1.71 -0.72 2.69; Sc -1.71 -0.72 2.69; Sc 1.71 2.69 -0.72; Sc -1.71 2.69 -0.72"}, "path": {"about": "These hops can be repeated without end, with any steps between forms that differ by under 0.35 Å, which are taken to have no barrier and aren't listed. Energies here are r²SCAN's with the quicker settings, which can be 0.1 eV or more off, over form A, which is the lowest. A form with no energy wasn't fully relaxed in DFT, and its shape may be a learned potential's.", "forms": {"A": {"energy, eV": 0.0, "form": "The guest lies 1.69 Å from the nearest site, which is one of Al.", "guest's nearest atoms' distances, Å": {"Al": [1.9, 1.9], "Sc": [2.3, 2.3, 2.3, 2.3]}}}, "hops": [{"from": "A", "to": "A", "in which": "the guest moves 2.38 Å", "top, eV": 2.31}]}, "run_times": ["a perfect crystal, relaxed in r²SCAN in VASP, 4 runs (1 to 2 atoms): 33 to 265 s each on 32 vCPUs (AMD EPYC, Intel Xeon).", "a perfect crystal, relaxed in PBEsol in VASP, 3 runs (1 to 2 atoms): 27 to 106 s each on 32 vCPUs (AMD EPYC).", "a perfect crystal, relaxed in RPBE in VASP, 3 runs (1 to 2 atoms): 27 to 97 s each on 32 vCPUs (AMD EPYC).", "a perfect crystal, relaxed in r²SCAN+rVV10 in VASP, 3 runs (1 to 2 atoms): 52 to 306 s each on 32 vCPUs (AMD EPYC).", "a reference gas, relaxed in r²SCAN in VASP, with its vibrations, 3 runs (2 to 3 atoms): 197 to 478 s each on 16 vCPUs (AMD EPYC).", "a reference gas, relaxed in PBEsol in VASP, with its vibrations, 3 runs (2 to 3 atoms): 195 to 297 s each on 16 vCPUs (AMD EPYC, Intel Xeon).", "a reference gas, relaxed in RPBE in VASP, with its vibrations, 3 runs (2 to 3 atoms): 90 to 297 s each on 16 vCPUs (AMD EPYC, Intel Xeon).", "a reference gas, relaxed in r²SCAN+rVV10 in VASP, with its vibrations, 3 runs (2 to 3 atoms): 550 to 1,077 s each on 16 vCPUs (AMD EPYC).", "single points in r²SCAN and r²SCAN+rVV10 in VASP, with Bader charges by critic2, and r²SCAN's levels on the fine mesh, 3 runs (108 to 109 atoms): 4,375 to 8,433 s each on 32 vCPUs (AMD EPYC).", "a PBEsol single point in VASP, on the coarse mesh, 3 runs (108 to 109 atoms): 927 to 1,428 s each on 16 vCPUs (AMD EPYC).", "a RPBE single point in VASP, on the coarse mesh, 3 runs (108 to 109 atoms): 857 to 1,803 s each on 16 vCPUs (AMD EPYC, Intel Xeon).", "a search for forms and paths with the learned potential PET-OMat-S 1.0, which only proposes structures (109 atoms): 309 s on 8 vCPUs (AMD EPYC).", "a search for forms and paths with the learned potential PET-MAD-S 1.6, which only proposes structures (109 atoms): 250 s on 8 vCPUs (Intel Xeon).", "the choice of the next runs, with any further paths from the learned potential PET-OMat-S 1.0, 3 runs: 2 s each on 4 vCPUs (AMD EPYC).", "a r²SCAN single point in VASP, to screen a proposed structure, 2 runs (109 atoms): 1,576 to 2,670 s each on 16 vCPUs (AMD EPYC, Intel Xeon).", "a r²SCAN relaxation in VASP, with the guest's force constants (109 atoms): 3,849 s on 32 vCPUs (AMD EPYC).", "a r²SCAN search for a saddle in VASP, with the guest's force constants and a descent to its ends (109 atoms): 12,938 s on 32 vCPUs (Intel Xeon).", "PBEsol single points in VASP, with and without spin, 2 runs (109 atoms): 2,786 to 3,051 s each on 16 vCPUs (AMD EPYC)."]}